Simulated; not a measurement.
{"formula": "Rb3(B12H12)Cl", "space_group": "R-3m", "property": "orbital make-up of the electronic states", "method": {"name": "r²SCAN, with Löwdin's projections of the states", "program": "our DFT code", "known_error": "In our tests on 61 crystals, our DFT code and VASP agreed within 0.05 eV on a centre and 1 point on a share nine times in ten, but another choice of orbitals often changes a share by 10 to 60% of itself, and typically moves a centre by 0.1 eV, or by 0.3 for an early metal's d and 0.7 for a metal's p."}, "notes": ["Our DFT code projects the states on free atoms' orbitals, made orthogonal by Löwdin's method, and our own script averages over energy, so counts and shares are approximate.", "A shell's centre is the mean energy of the middle 80% of its filled states, over all its element's atoms, and its marks are the means around their 10% and 90% points. Its count includes its share of the bonds, so a formally empty shell has one too.", "Energies are from the valence-band top, and states are counted down to −12 eV, or −17 for Rb 4p, B 2p and Cl 3p. A shell may have gaps between its marks, so its centre is a mean and needn't be a level. Weight in a distant band can pull a mark far out, and the centre too.", "The shares of the highest filled and the lowest empty state are means over any states that are degenerate with them. Those within 0.3 eV can differ, since a flatter band nearby can outweigh that state.", "These states are calculated without spin–orbit coupling, which would split Rb 4p.", "The remaining notes are on the crystal's structure and ground state.", "The gap in r²SCAN is typically 20 to 30% too narrow, by our tests."], "caution": "Some of these results are doubtful; see the notes after them.", "structure": {"cell": {"a": 10.07, "c": 11.329}, "sites": [["Rb", "9d", 0.5, 0, 0.5], ["B", "18h", 0.0586, 0.9414, 0.3817], ["B", "18h", 0.095, 0.905, 0.5282], ["H", "18h", 0.1, 0.9, 0.2979], ["H", "18h", 0.1623, 0.8377, 0.5498], ["Cl", "3a", 0, 0, 0]], "relaxed_in": "r²SCAN", "starting_structure": "a calculated one from the Materials Project"}, "values": {"filled_shells": {"Rb 4p": {"electrons_per_atom": 6.0, "centre_eV": -8.92, "lower_mark_eV": -9.1, "upper_mark_eV": -8.8}, "B 2p": {"electrons_per_atom": 2.5, "centre_eV": null, "lower_mark_eV": null, "upper_mark_eV": -0.5}, "H 1s": {"electrons_per_atom": 1.0, "centre_eV": -2.87, "lower_mark_eV": -6.2, "upper_mark_eV": -0.7}, "Cl 3p": {"electrons_per_atom": 5.8, "centre_eV": -0.17, "lower_mark_eV": -0.6, "upper_mark_eV": -0.1}}, "shares_within_0.3_eV_of_the_valence_band_top_percent": {"Cl 3p": 85, "B 2p": 9, "H 1s": 3, "the rest": 3}, "shares_within_0.3_eV_of_the_conduction_band_bottom_percent": {"H 1s": 12, "B 2p": 10, "the rest": 79}, "shares_of_the_highest_filled_state_percent": {"Cl 3p": 83, "B 2p": 11, "H 1s": 4, "the rest": 1}, "shares_of_the_lowest_empty_state_percent": {"H 1s": 11, "B 2p": 10, "the rest": 79}}, "ground_state": {"method": "r²SCAN", "program": "our DFT code", "energy_above_hull_meV_per_atom": 0, "magnetic_order": "none"}, "notes_on_the_results": {"notes": ["Part of B 2p lies far down, among the s bands, which pull its lower mark down to −8.2 eV, and can pull its centre too, which comes out at −2.65 eV, so neither is given as a value.", "The highest energy at which Rb 4p holds most of the states is −8.70 eV, and the next band begins 2.95 eV above that.", "The rest of the states lies in shells that aren't named, such as most elements' outer s, or in no orbital, as between the atoms. At the conduction-band bottom it is so large that the named shells are a poor description. Most metals' empty p shells aren't projected on, so their neighbours' counts and shares take in part of that weight."]}, "run_times": {"this_property": ["Our DFT code, r²SCAN single point with density of states (28 atoms, 4×4×4 k-mesh, 8×8×8 k-mesh for the density of states): 17 s on 16 vCPUs (AMD EPYC)."]}}